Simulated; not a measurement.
{"formula": "NaGe3P3", "space_group": "Pmc2_1", "property": "surface energy and band edges", "of": {"face": "(0 1 1)", "terminations": ["half a plane of Na, with Ge at 1.43 Å beneath it as cut", "half a plane of Na, with P at 0.53 Å beneath it as cut"]}, "method": {"name": "r²SCAN on a slab", "program": "dft"}, "notes": ["The cut leaves half of one plane on each side, and a face that ends in a whole plane can have very different values.", "The cut breaks 11.3 Na–P (2.98 to 3.14 Å) and 2.1 Ge–P (2.36 Å) bonds per nm², besides 1.0 Na–Ge (3.04 Å) contacts, for the two new faces together.", "The slab's two sides differ, so its energy and stress are their means, and any pair of numbers is in the order of the terminations.", "The slab is bare and stoichiometric. A learned potential (PET-OMat) chose its cut.", "The remaining notes are on the crystal's structure and ground state.", "The gap in r²SCAN is typically 20 to 30% too narrow, by our tests."], "caution": "Some of these results are doubtful; see the notes after them.", "structure": {"cell": {"a": 3.63, "b": 8.412, "c": 10.444}, "sites": [["Na", "2a", 0, 0.1345, 0], ["Ge", "2a", 0, 0.2053, 0.2854], ["Ge", "2a", 0, 0.502, 0.8508], ["Ge", "2b", 0.5, 0.317, 0.5853], ["P", "2a", 0, 0.2725, 0.7209], ["P", "2b", 0.5, 0.129, 0.4226], ["P", "2b", 0.5, 0.434, 0.9875]], "relaxed_in": "r²SCAN", "starting_structure": "a measured one from the Crystallography Open Database", "slab": {"atoms": 84, "thickness_A": 19.7, "surface_cell": {"a": 7.26, "b": 13.41, "gamma": 90.0}}}, "values": {"mean_surface_energy_J_per_m2": null, "ionisation_energy_eV": null, "electron_affinity_eV": null}, "ground_state": {"method": "r²SCAN", "program": "dft", "energy_above_hull_meV_per_atom": 0, "magnetic_order": "none"}, "notes_on_the_results": {"notes": ["As cut, the slab has an electric field inside, from a polar cut or from charge that passes between its sides, and it wasn't relaxed. Another termination of this face needn't have one. Such a field tilts a slab's levels, and makes its energy depend on its thickness. So its figures are unreliable, and none is given as a value."], "on_the_method": {"known_error": "None applies, since it gives no value."}}, "run_times": {"this_property": ["The learned potential PET-OMat, first guess at the structure, which DFT may not use (14 atoms): 11 s on 4 vCPUs (Intel Xeon).", "The learned potential PET-OMat, screening and relaxations of candidate slabs, 4 runs (at most 128 atoms): from 2.0 min (1 face) to 5.7 min (12 faces) on 16 vCPUs, summing to 12 min.", "r²SCAN relaxation in a fixed cell (28 atoms, 10 k-points, cell with vacuum, 7 steps): 2.0 min on 4 vCPUs (Intel Xeon Platinum 8175M).", "r²SCAN relaxation in a fixed cell, 6 runs (cell with vacuum): from 44 s (42 atoms, 10 k-points, 6 steps) to 3.7 min (84 atoms, 9 k-points, 9 steps) on 16 vCPUs (Intel Xeon), summing to 11 min.", "r²SCAN single point, 8 runs: from 15 s (14 atoms, 42 k-points) to 68 s (28 atoms, 12 k-points, cell with vacuum) on 4 vCPUs, summing to 4.7 min.", "r²SCAN single point, 17 runs: from 20 s (42 atoms, 12 k-points, cell with vacuum) to 5.3 min (84 atoms, 40 k-points, cell with vacuum) on 16 vCPUs (Intel Xeon), summing to 29 min.", "r²SCAN single point with band energies, 2 runs (12 k-points, cell with vacuum): 71 s (42 atoms, bands at 21 k-points) and 4.9 min (84 atoms, bands at 12 k-points) on 16 vCPUs (Intel Xeon).", "r²SCAN single point with band energies, 2 runs (14 atoms, bands at 1 k-point): 11 s (30 k-points) and 15 s (48 k-points) on 4 vCPUs (Intel Xeon).", "HSE06 single point with band energies (14 atoms, 48 k-points, bands at 2 k-points): 24 s on 16 vCPUs (AMD EPYC).", "HSE06 single point, 3 runs (cell with vacuum): from 84 s (28 atoms, 8 k-points) to 4.3 min (56 atoms, 4 k-points) on 16 vCPUs (Intel Xeon), summing to 9.4 min.", "Together these used 18 vCPU-hours.", "These runs were for 6 cuts of its faces together."]}}